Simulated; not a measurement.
{"formula": "VO3", "space_group": "C2/m", "property": "effective masses", "method": {"name": "r²SCAN+rVV10 without spin–orbit coupling or phonons, as the bare bands' conductivity masses, averaged over each edge's carriers at 300 K", "program": "The DFT code and BoltzTraP2 26.3.1", "known_error": "We have no test on magnets or on bands as narrow as its electrons' and holes', whose masses depend strongly on the functional, and whose real carriers often hop as small polarons."}, "notes": ["The layers lie in the ab plane.", "A carrier's mass is the harmonic mean over directions.", "The distance to the next band is the least at one k-point, among the states within 0.1 eV of the edge.", "The masses are averaged over magnetic domains.", "The moments are held in their order, which a real crystal may have lost at 300 K. Another order, even of nearly the same energy, can halve or double a heavy mass.", "Values are capped at 50 mₑ. A heavier mass is only rough, and the interpolation's noise can make it far too light.", "The remaining notes are on the crystal's structure and ground state.", "Where the moments lie on non-metals, the gap in r²SCAN+rVV10 can be far narrower than a hybrid functional's.", "r²SCAN+rVV10 can choose the wrong magnetic order, or give one to a crystal that really has none."], "caution": "Some of these results are doubtful; see the notes after them.", "values": {"electron_mass_mₑ": 4.7, "electron_masses_by_direction_mₑ": {"along b": 2.3, "along a": 4.7, "normal to the ab plane": "over 50"}, "electron_mass_within_layers_mₑ": 3.1, "electron_density_of_states_mass_mₑ": 6.9, "effective_density_of_conduction_states_at_300_K_per_cm3": 4.6e+20, "distance_to_the_next_conduction_band_of_its_spin_eV": 0.01, "hole_mass_mₑ": "over 50", "hole_masses_by_direction_mₑ": {"along c": "over 50", "along b": "over 50", "normal to the bc plane": "over 50"}, "hole_mass_within_layers_mₑ": "over 50", "hole_density_of_states_mass_mₑ": 33, "effective_density_of_valence_states_at_300_K_per_cm3": 4.7e+21, "distance_to_the_next_valence_band_of_its_spin_eV": 0.04}, "structure": {"cell": {"a": 11.617, "b": 3.59, "c": 10.472, "beta": 94.16}, "sites": [["V", "4i", 0.0751, 0, 0.1486], ["V", "4i", 0.2161, 0, 0.8491], ["O", "4i", 0.0728, 0, 0.2972], ["O", "4i", 0.0744, 0, 0.9096], ["O", "4i", 0.1948, 0, 0.7008], ["O", "4i", 0.2468, 0, 0.1103], ["O", "4i", 0.3879, 0, 0.8819], ["O", "4i", 0.4518, 0, 0.4746]], "relaxed_in": "r²SCAN+rVV10", "starting_structure": "a calculated one from the Alexandria database"}, "ground_state": {"method": "r²SCAN+rVV10", "program": "dft", "energy_above_hull_meV_per_atom": 48, "magnetic_order": "antiferromagnetic"}, "notes_on_the_results": {"notes": ["Electrons: 2.34 mₑ along b, 4.74 along a and over 9000 normal to the ab plane, with a harmonic mean of 4.70. Within the layers the mass runs from 2.34 mₑ along b to 4.74 along a, with a harmonic mean of 3.14. Their density-of-states mass, with all bands and valleys, is 6.91 mₑ. At the edge's own wavevector, the next band of its spin lies 0.03 eV higher. Among the states within 0.1 eV of the edge, that vertical distance falls to about 0.01 eV.", "Holes: 1300 mₑ along c, 1600 along b and 5900 normal to the bc plane, with a harmonic mean of 1900. Within the layers the mass runs from 1600 mₑ along b to 5700 along a, with a harmonic mean of 2500. Their density-of-states mass, with all bands and valleys, is 32.5 mₑ. At the edge's own wavevector, the next band of its spin lies 0.05 eV lower. Among the states within 0.1 eV of the edge, that vertical distance falls to about 0.04 eV.", "The gap of these bands, 0.46 eV, is well under HSE06's, 2.04, so their edges may be other states than the real ones, or have other shapes.", "The magnetic cell is twice as large as the crystal's primitive cell. That folds the bands, so the next band can be the same one, brought from another wavevector.", "The remaining notes are on the crystal's structure and ground state.", "Learned potentials relaxed some other structures of this formula and put them higher, and DFT didn't calculate them, so one may still be lower."]}, "run_times": {"this_property": ["r²SCAN+rVV10 single point with band energies, 6 runs (32 atoms, 96 k-points, spin-polarised): from 45 s (bands at 2 k-points) to 2.3 min (bands at 320 k-points) on 16 vCPUs (AMD EPYC), summing to 8.8 min.", "BoltzTraP2, band interpolation and Boltzmann transport (32 atoms, 12 bands, 372 irreducible k-points): 7 s on 4 vCPUs (AMD EPYC).", "Together these used 2.3 vCPU-hours."]}}